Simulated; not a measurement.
{"formula": "Y2Pt9Cu", "space_group": "P4/mmm", "property": "orbital make-up of the electronic states", "method": {"name": "r²SCAN, with Löwdin's projections of the states", "program": "our DFT code", "known_error": "In our tests on 61 crystals, our DFT code and VASP agreed within 0.05 eV on a centre and 1 point on a share nine times in ten, but another choice of orbitals often changes a share by 10 to 60% of itself, and typically moves a centre by 0.1 eV, or by 0.3 for an early metal's d and 0.7 for a metal's p."}, "notes": ["Our DFT code projects the states on free atoms' orbitals, made orthogonal by Löwdin's method, and our own script averages over energy, so counts and shares are approximate.", "A shell's centre is the mean energy of the middle 80% of its filled states, over all its element's atoms, and its marks are the means around their 10% and 90% points. Its count includes its share of the bonds, so a formally empty shell has one too.", "Energies are from the Fermi level, and states are counted down to −12 eV, or −17 for Y 4d. A shell may have gaps between its marks, so its centre is a mean and needn't be a level. Weight in a distant band can pull a mark far out, and the centre too.", "Densities of states are of both spins, and are converged to about 5%, except beside narrow peaks and in dips. Those at the Fermi level are averaged over about 0.1 eV, so beside a steep edge they take in its tail.", "The rest of the states lies in shells that aren't named, such as most elements' outer s, or in no orbital, as between the atoms. Most metals' empty p shells aren't projected on, so their neighbours' counts and shares take in part of that weight.", "The d shell of Y is wide enough to take in part of the neighbours' states, so its weight in the filled states and at the Fermi level can be too high.", "These states are calculated without spin–orbit coupling, which would split Pt 5d."], "structure": {"cell": {"a": 4.04, "c": 11.983}, "sites": [["Y", "2g", 0, 0, 0.3259], ["Pt", "1c", 0.5, 0.5, 0], ["Pt", "2e", 0, 0.5, 0.5], ["Pt", "2h", 0.5, 0.5, 0.3268], ["Pt", "4i", 0, 0.5, 0.1519], ["Cu", "1a", 0, 0, 0]], "relaxed_in": "r²SCAN", "starting_structure": "a calculated one from the Alexandria database"}, "values": {"filled_shells": {"Y 4d": {"electrons_per_atom": 2.2, "centre_eV": -3.45, "lower_mark_eV": -5.7, "upper_mark_eV": -0.8}, "Pt 5d": {"electrons_per_atom": 9.0, "centre_eV": -3.16, "lower_mark_eV": -5.3, "upper_mark_eV": -1.0}, "Cu 3d": {"electrons_per_atom": 9.8, "centre_eV": -2.02, "lower_mark_eV": -3.9, "upper_mark_eV": -0.8}}, "states_at_the_fermi_level_per_eV_per_atom": 0.88, "mean_states_per_eV_per_atom_in_ranges_from_the_fermi_level": {"−1.5 to 0 eV": 1.08, "−0.3 to 0 eV": 0.95, "0 to 0.3 eV": 0.72, "0 to 1.5 eV": 0.27}, "shares_at_the_fermi_level_percent": {"Pt 5d": 75, "Y 4d": 7, "Cu 3d": 4, "the rest": 14}, "states_at_the_fermi_level_per_eV_per_atom_of_its_element": {"Y 4d": 0.36, "Pt 5d": 0.88, "Cu 3d": 0.47}}, "ground_state": {"method": "r²SCAN", "program": "our DFT code", "energy_above_hull_meV_per_atom": 32, "magnetic_order": "none"}, "notes_on_the_results": {"notes": ["Within 1.5 eV of the Fermi level the density of states, per eV and atom and averaged over about 0.1 eV, is highest (1.53) at −0.95 eV. Within 1.5 eV of the Fermi level it is lowest (0.041) at +1.15 eV."]}, "run_times": {"this_property": ["Our DFT code, r²SCAN single point with density of states (12 atoms, 243 k-points, 1,536-point k-mesh for the density of states): 45 s on 16 vCPUs (Intel Xeon)."]}}